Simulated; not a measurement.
{"formula": "Cs2RbGaBr4", "space_group": "Imma", "property": "effective masses", "method": {"name": "r²SCAN+rVV10 without spin–orbit coupling or phonons, as the bare bands' conductivity masses, averaged over each edge's carriers at 300 K", "program": "The DFT code and BoltzTraP2 26.3.1", "known_error": "In our tests against HSE06 with spin–orbit coupling, r²SCAN's mean masses were 8% off for the electrons of 12 semiconductors and 13% off for the holes of nine, which were mostly too light."}, "notes": ["A carrier's mass is the harmonic mean over directions.", "The distance to the next band is the least at one k-point, among the states within 0.1 eV of the edge.", "Coordinates of k are in the reciprocal axes of the conventional cell.", "The remaining notes are on the crystal's structure and ground state.", "The gap of a halide in r²SCAN+rVV10 is typically 25 to 35% too narrow, by our tests."], "values": {"electron_mass_mₑ": 0.71, "electron_masses_by_direction_mₑ": {"along b": 0.38, "along a": 0.67, "along c": 16}, "electron_density_of_states_mass_mₑ": 1.7, "effective_density_of_conduction_states_at_300_K_per_cm3": 5.5e+19, "conduction_bottom_at": "zone-boundary point k = (0.5, 0, 0.5)", "distance_to_the_next_conduction_band_eV": 0.68, "hole_mass_mₑ": 2.9, "hole_masses_by_direction_mₑ": {"along b": 2.8, "along a": 2.8, "along c": 3.2}, "hole_density_of_states_mass_mₑ": 4.0, "effective_density_of_valence_states_at_300_K_per_cm3": 2e+20, "valence_top_at": "zone-boundary point k = (0.5, 0, 0.5)", "distance_to_the_next_valence_band_eV": 0.02}, "structure": {"cell": {"a": 9.696, "b": 9.755, "c": 13.728}, "sites": [["Cs", "4a", 0, 0, 0], ["Cs", "4c", 0.25, 0.25, 0.25], ["Rb", "4d", 0.25, 0.25, 0.75], ["Ga", "4b", 0, 0, 0.5], ["Br", "8h", 0, 0.0111, 0.7345], ["Br", "8i", 0.2236, 0.25, 0.5053]], "relaxed_in": "r²SCAN+rVV10", "starting_structure": "a calculated one from the Alexandria database"}, "ground_state": {"method": "r²SCAN+rVV10", "program": "dft", "energy_above_hull_meV_per_atom": 117, "magnetic_order": "none"}, "run_times": {"this_property": ["r²SCAN+rVV10 single point with band energies, 6 runs (16 atoms, 16 k-points): from 17 s (bands at 18 k-points) to 2.3 min (bands at 320 k-points) on 16 vCPUs (Intel Xeon), summing to 4.9 min.", "BoltzTraP2, band interpolation and Boltzmann transport (16 atoms, 3 bands, 600 irreducible k-points): 6 s on 4 vCPUs (AMD EPYC).", "Together these used 79 vCPU-minutes."]}}